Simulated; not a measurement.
{"formula": "Mg2ZnTeO6", "space_group": "R3", "property": "refractive index and optical absorption", "method": {"name": "r²SCAN by independent particles, moved to HSE06's gap, without excitons, local fields, phonons or spin–orbit coupling", "program": "dft", "known_error": "In our tests on 54 crystals with direct gaps over 1.2 eV, it missed the refractive index measured below the gap by 3% on average, while Abbe numbers were about a quarter too high, and absorption near the edge was often only half the measured."}, "notes": ["If p, d or f levels of Te form a band edge, spin–orbit coupling mixes them, which can brighten a weak or forbidden transition, though not one that parity forbids, and can shrink the spread between polarisations.", "Coordinates of k are in the reciprocal axes of the conventional cell.", "The remaining notes are on the crystal's structure and ground state.", "The gap in r²SCAN is typically 20 to 30% too narrow, by our tests."], "structure": {"cell": {"a": 5.161, "c": 13.894}, "sites": [["Mg", "3a", 0, 0, 0], ["Mg", "3a", 0, 0, 0.49], ["Zn", "3a", 0, 0, 0.2162], ["Te", "3a", 0, 0, 0.6953], ["O", "9b", 0.001, 0.7099, 0.6043], ["O", "9b", 0.0299, 0.3351, 0.7639]], "relaxed_in": "r²SCAN", "starting_structure": "a calculated one from the Alexandria database"}, "values": {"refractive_index_at_long_wavelengths": 1.85, "electronic_permittivity": 3.42, "refractive_index_at_589_nm": 1.88, "refractive_index_at_589_nm_by_polarisation": {"across c": 1.88, "along c": 1.87}, "birefringence_at_long_wavelengths": 0.008, "birefringence_at_589_nm": 0.006, "abbe_number": 40, "onset_of_direct_absorption_at_1_per_μm_eV": 4.59, "onset_above_band_gap_eV": 0.42, "onset_of_direct_absorption_at_10_per_μm_eV": 5.24, "direct_absorption_at_589_nm_per_μm": 0, "efficiency_of_an_ideal_solar_cell_0.5_μm_thick_by_direct_absorption_percent": 0.0}, "ground_state": {"method": "r²SCAN", "program": "dft", "energy_above_hull_meV_per_atom": 25, "magnetic_order": "none"}, "notes_on_the_results": {"notes": ["Every transition is moved up by 1.18 eV, which makes the least direct gap 4.31 eV, as in HSE06. The band gap in HSE06 is 4.17 eV, and without phonons nothing is absorbed between the two.", "The transition across r²SCAN's least direct gap, at a point near k = (0, 0, 0.14), is weak: its Kane energy 2|p|²/m is 0.18 eV, as a mean over polarisations (0.27 across c and 0.00 along c). The first transition at that point whose mean Kane energy is 1 eV or more lies 0.50 eV higher.", "Some polarisation reaches 1 per μm at 4.50 eV, and at 4.67 eV all of them do, a spread of 0.17 eV. By axis, it is first reached at 4.50 eV across c and 4.67 eV along c.", "Up to 11 eV, the mean ε₂, smoothed, has a peak of 2.2 at 6.3 eV.", "The onsets share the error of HSE06's gap. In our tests on crystals other than halides to which it gave 4 to 6 eV, HSE06 missed 14 measured band gaps by 0.4 eV on average, nearly always too narrow, and 28 edges of absorption by as much, either way."]}, "run_times": {"this_property": ["HSE06 single point with band energies (10 atoms, 98 k-points, bands at 5 k-points): 23 s on 16 vCPUs (AMD EPYC).", "r²SCAN single point with independent-particle optics, 2 runs (10 atoms, 196 k-points): 13 s (1 k-point for the optics, 16 empty bands) and 2.0 min (26 empty bands) on 4 vCPUs (AMD EPYC).", "Together these used 15 vCPU-minutes."]}}